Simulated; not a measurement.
{"formula": "Sr6Te3Se2S", "space_group": "C2/m", "property": "electronic permittivity and Born charges", "method": {"name": "HSE06 perturbation theory, with the ions held, on the structure from r²SCAN+rVV10", "program": "dft", "known_error": "In our tests of HSE06 on 19 crystals without moments, the electronic permittivity was typically 2% from the measured one, and at worst 35% too low."}, "notes": ["The indices and the reflectance, at normal incidence, hold well below the gap and above the vibrations, and the polarisability is by Clausius and Mossotti's relation. A single permittivity is a mean over directions, and the single index and the reflectance follow from the mean electronic permittivity. The principal indices are listed lowest first, and the birefringence is their spread.", "Tensors have x along a and y in the plane of a and b, and a Born tensor is that of the atom at its site's listed position, with a row for each direction of the field. An element's sites are numbered in the structure's order.", "The structure's stability wasn't tested in HSE06.", "The values leave out spin–orbit coupling.", "The remaining notes are on the crystal's structure and ground state.", "The gap in r²SCAN+rVV10 is typically 20 to 30% too narrow, by our tests.", "With spin–orbit coupling a gap in r²SCAN+rVV10 is usually too narrow, so it needn't be nearer the real one than the gap without."], "caution": "Some of these results are doubtful; see the notes after them.", "structure": {"cell": {"a": 19.791, "b": 4.529, "c": 9.09, "beta": 103.54}, "sites": [["Sr", "4i", 0.1604, 0, 0.5901], ["Sr", "4i", 0.1699, 0, 0.0749], ["Sr", "4i", 0.4973, 0, 0.2646], ["Te", "2a", 0, 0, 0], ["Te", "4i", 0.3326, 0, 0.6657], ["Se", "4i", 0.334, 0, 0.1679], ["S", "2c", 0, 0, 0.5]], "relaxed_in": "r²SCAN+rVV10", "starting_structure": "a calculated one from the Alexandria database"}, "values": {"electronic_permittivity": 4.96, "refractive_index": 2.23, "principal_refractive_indices": [2.22, 2.232, 2.232], "birefringence": 0.012, "reflectance_below_the_gap": 0.145, "electronic_polarisability_Å3_per_formula_unit": 53.8, "electronic_permittivity_tensor": [[4.95, 0, 0.02], [0, 4.98, 0], [0.02, 0, 4.97]], "born_charges_e": [{"site": "Sr1", "mean": 2.36, "tensor": [[2.33, 0, -0.03], [0, 2.36, 0], [-0.03, 0, 2.39]]}, {"site": "Sr2", "mean": 2.35, "tensor": [[2.36, 0, -0.01], [0, 2.34, 0], [0, 0, 2.35]]}, {"site": "Sr3", "mean": 2.38, "tensor": [[2.42, 0, 0], [0, 2.35, 0], [0, 0, 2.36]]}, {"site": "Te1", "mean": -2.25, "tensor": [[-2.29, 0, -0.01], [0, -2.22, 0], [-0.01, 0, -2.23]]}, {"site": "Te2", "mean": -2.24, "tensor": [[-2.23, 0, 0.02], [0, -2.24, 0], [0.03, 0, -2.26]]}, {"site": "Se", "mean": -2.43, "tensor": [[-2.42, 0, 0.01], [0, -2.44, 0], [0.01, 0, -2.44]]}, {"site": "S", "mean": -2.57, "tensor": [[-2.61, 0, 0.01], [0, -2.53, 0], [0.02, 0, -2.56]]}]}, "ground_state": {"method": "r²SCAN+rVV10", "program": "dft", "energy_above_hull_meV_per_atom": 27, "magnetic_order": "none"}, "notes_on_the_results": {"notes": ["Those differ slightly, which adds to the error of any difference between the runs, and can by itself fail a check.", "The field's k-mesh was a little too coarse. So HSE06's response is corrected by two thirds of the change that r²SCAN shows from that mesh to a converged one, since HSE06's electronic permittivity changed by about that share in our tests. Uncorrected, the mean electronic permittivity is 4.87."]}, "run_times": {"this_property": ["HSE06 single point (12 atoms, 15 k-points): 21 s on 16 vCPUs (Intel Xeon).", "HSE06 DFPT permittivity and Born charges with their ground state (12 atoms, 15 k-points): 6.8 min on 32 vCPUs (Intel Xeon).", "r²SCAN DFPT permittivity and Born charges with their ground state (12 atoms, 15 k-points): 34 s on 16 vCPUs (AMD EPYC).", "r²SCAN DFPT permittivity and Born charges with their ground state (12 atoms, 36 k-points, further k-points of its own for the field's response): 72 s on 16 vCPUs (AMD EPYC).", "Together these used 4.2 vCPU-hours."]}}